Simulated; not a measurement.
{"formula": "ZnGeSe2", "space_group": "P3m1", "property": "band gap under pressure", "method": {"name": "r²SCAN+rVV10, from cells of slightly less and more volume with the shape and atoms relaxed, at 0 K", "program": "dft", "known_error": "In our tests of r²SCAN on nine mostly stiff crystals without moments, the gap's dE/d ln V was on average 1.0 eV from the measured one and its dE/dP 7 meV per GPa, though a soft crystal's error per GPa can be many times that."}, "notes": ["Its molecules, chains or layers are only weakly bound to one another, so the modulus, and any slope per GPa, is rough.", "The remaining notes are on the crystal's structure and ground state.", "The gap in r²SCAN+rVV10 is typically 20 to 30% too narrow, by our tests."], "caution": "Some of these results are doubtful; see the notes after them.", "values": {"gap_slope_with_pressure_meV_per_GPa": -10.8, "gap_slope_with_log_volume_eV": 0.55, "least_direct_gap_slope_with_log_volume_eV": 1.54, "hydrostatic_bulk_modulus_GPa": 51.2}, "structure": {"cell": {"a": 3.956, "c": 6.824}, "sites": [["Zn", "1a", 0, 0, 0], ["Ge", "1b", "1/3", "2/3", 0.4452], ["Se", "1a", 0, 0, 0.6378], ["Se", "1c", "2/3", "1/3", 0.1261]], "relaxed_in": "r²SCAN+rVV10", "starting_structure": "a calculated one from the Alexandria database"}, "ground_state": {"method": "r²SCAN+rVV10", "program": "dft", "energy_above_hull_meV_per_atom": 82, "band_gap_eV": 1.3, "magnetic_order": "none"}, "notes_on_the_results": {"notes": ["With 2% less and more volume (steps of 0.02 in ln V), and the shape and atoms relaxed, the pressure changes by +1.08 and −0.96 GPa, which is a bulk modulus of 51.2 GPa. Each 1% of volume changes a by 0.25% and c by 0.50%.", "The r²SCAN+rVV10 gap changes by −14 meV when squeezed and by +8 meV when stretched, so dE/d ln V is 0.55 eV and dE/dP is −10.8 meV per GPa. The two sides differ, so that slope is rough.", "The least direct gap changes by −32 meV when squeezed and by +29 meV when stretched, so its dE/d ln V is 1.54 eV and its dE/dP is −30.1 meV per GPa.", "A slope of under 1 eV in the volume is within the method's error, so even its sign is unsure."]}, "run_times": {"this_property": ["r²SCAN+rVV10 relaxation in a fixed cell, 5 runs (4 atoms, 450 k-points): from 9 s (1 step) to 36 s (5 steps) on 4 vCPUs, summing to 1.8 min.", "r²SCAN+rVV10 single point with band energies, 3 runs (4 atoms, 144 k-points, bands at 53 k-points): 8 s each on 4 vCPUs (AMD EPYC), summing to 24 s.", "Together these used 8.7 vCPU-minutes."]}}